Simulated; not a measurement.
{"formula": "Hf2ZrN", "space_group": "Pnna", "property": "orbital make-up of the electronic states", "method": {"name": "r²SCAN, with Löwdin's projections of the states", "program": "our DFT code", "known_error": "In our tests on 61 crystals, our DFT code and VASP agreed within 0.05 eV on a centre and 1 point on a share nine times in ten, but another choice of orbitals often changes a share by 10 to 60% of itself, and typically moves a centre by 0.1 eV, or by 0.3 for an early metal's d and 0.7 for a metal's p."}, "notes": ["Our DFT code projects the states on free atoms' orbitals, made orthogonal by Löwdin's method, and our own script averages over energy, so counts and shares are approximate.", "A shell's centre is the mean energy of the middle 80% of its filled states, over all its element's atoms, and its marks are the means around their 10% and 90% points. Its count includes its share of the bonds, so a formally empty shell has one too.", "What a shell has below the lowest energy that is counted, as in the 2s bands of N, O and F, is left out, so its count can be short.", "Energies are from the Fermi level, and states are counted down to −12 eV. A shell may have gaps between its marks, so its centre is a mean and needn't be a level. Weight in a distant band can pull a mark far out, and the centre too.", "Densities of states are of both spins, and are converged to about 5%, except beside narrow peaks and in dips. Those at the Fermi level are averaged over about 0.1 eV, so beside a steep edge they take in its tail.", "The rest of the states lies in shells that aren't named, such as most elements' outer s, or in no orbital, as between the atoms. Most metals' empty p shells aren't projected on, so their neighbours' counts and shares take in part of that weight.", "These states are calculated without spin–orbit coupling, which would split Hf 5d."], "values": {"filled_shells": {"Hf 5d": {"electrons_per_atom": 2.8, "centre_eV": -1.83, "lower_mark_eV": -5.4, "upper_mark_eV": -0.4}, "Zr 4d": {"electrons_per_atom": 2.9, "centre_eV": -1.69, "lower_mark_eV": -5.2, "upper_mark_eV": -0.4}, "N 2p": {"electrons_per_atom": 4.1, "centre_eV": -5.06, "lower_mark_eV": -6.1, "upper_mark_eV": -2.8}}, "states_at_the_fermi_level_per_eV_per_atom": 0.4, "mean_states_per_eV_per_atom_in_ranges_from_the_fermi_level": {"−1.5 to 0 eV": 0.95, "−0.3 to 0 eV": 0.53, "0 to 0.3 eV": 0.54, "0 to 1.5 eV": 0.55}, "shares_at_the_fermi_level_percent": {"Hf 5d": 54, "Zr 4d": 32, "N 2p": 3, "the rest": 12}, "states_at_the_fermi_level_per_eV_per_atom_of_its_element": {"Hf 5d": 0.43, "Zr 4d": 0.51, "N 2p": 0.041}}, "structure": {"cell": {"a": 5.611, "b": 5.157, "c": 9.801}, "sites": [["Hf", "8e", 0.0766, 0.2465, 0.0786], ["Zr", "4d", 0.5959, 0.25, 0.25], ["N", "4c", 0.25, 0, 0.9209]], "relaxed_in": "r²SCAN", "starting_structure": "a calculated one from the Alexandria database"}, "ground_state": {"method": "r²SCAN", "program": "our DFT code", "energy_above_hull_meV_per_atom": 9, "magnetic_order": "none"}, "notes_on_the_results": {"notes": ["Within 1.5 eV of the Fermi level the density of states, per eV and atom and averaged over about 0.1 eV, is highest (1.17) at −0.60 eV. It stays above half of that from −1.93 to −0.18 eV, which reaches beyond those 1.5 eV. Within 1.5 eV of the Fermi level it is lowest (0.39) at +0.65 eV."]}, "run_times": {"this_property": ["Our DFT code, r²SCAN single point with density of states (16 atoms, 196 k-points, 1,092-point k-mesh for the density of states): 62 s on 16 vCPUs (AMD EPYC)."]}}